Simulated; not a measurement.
{"formula": "LiTaO3", "space_group": "R3m", "property": "refractive index and optical absorption", "method": {"name": "r²SCAN by independent particles, moved to HSE06's gap, without excitons, local fields, phonons or spin–orbit coupling", "program": "dft", "known_error": "In our tests on 54 crystals with direct gaps over 1.2 eV, it missed the refractive index measured below the gap by 3% on average, while Abbe numbers were about a quarter too high, and absorption near the edge was often only half the measured."}, "notes": ["The onsets share the error of HSE06's gap. In our tests on 35 oxides of early transition metals to which it gave over 4 eV, HSE06's gap was always wider than the measured one, mostly an edge of absorption, by 1.0 eV on average.", "Coordinates of k are in the reciprocal axes of the conventional cell.", "The remaining notes are on the crystal's structure and ground state.", "In a wide-gap oxide of Ti, V, Nb, Ta, Mo or W, the gap in r²SCAN is typically 0 to 15% below the measured edge of absorption, by our tests.", "With spin–orbit coupling a gap in r²SCAN is usually too narrow, so it needn't be nearer the real one than the gap without."], "caution": "Some of these results are doubtful; see the notes after them.", "values": {"refractive_index_at_long_wavelengths": 1.98, "electronic_permittivity": 3.9, "refractive_index_at_589_nm": 2.02, "refractive_index_at_589_nm_by_polarisation": {"across c": 2.05, "along c": 1.97}, "birefringence_at_long_wavelengths": 0.068, "birefringence_at_589_nm": 0.076, "abbe_number": 31, "onset_of_direct_absorption_at_1_per_μm_eV": 5.6, "onset_above_band_gap_eV": 1.01, "onset_of_direct_absorption_at_10_per_μm_eV": 5.68, "direct_absorption_at_589_nm_per_μm": 0, "efficiency_of_an_ideal_solar_cell_0.5_μm_thick_by_direct_absorption_percent": 0.0}, "measured": ["Measured on LiTaO3 (R3c): electronic permittivity 4.527 (single crystal, along c, 300 K, polarized infrared reflectivity).", "Measured on LiTaO3 (R3c): electronic permittivity 4.53 (single crystal, along c, 300 K, infrared reflectivity fit).", "Measured on LiTaO3 (R3c): electronic permittivity 4.75 (single crystal, at 500 nm, along c, square of index near 500 nm, not long-wavelength limit).", "Measured on LiTaO3 (R3c): refractive index 2.18.", "Measured on LiTaO3 (R3c): refractive index 2.18 (single crystal, in the basal plane, ordinary index).", "Measured on LiTaO3 (R3c): refractive index 2.18 (at 550 nm, along c, 300 K).", "Measured on LiTaO3 (R3c): refractive index 2.176 (single crystal, n0).", "Measured on LiTaO3 (R3c): refractive index 2.1834 (at 600 nm, in the basal plane).", "Measured on LiTaO3 (rhombohedral, R3c): refractive index 2.1908 (at 589 nm, along c).", "Measured on LiTaO3 (R3c): refractive index 2.1834 (single crystal, at 600 nm).", "Measured on LiTaO3 (R3c): refractive index 2.176 (at 630 nm, in the basal plane, 298 K).", "Measured on LiTaO3 (R3c): refractive index 2.1406 (at 1058 nm, along c).", "Measured on LiTaO3 (R3c): size of the birefringence 0.002 (stoichiometric composition).", "Measured on LiTaO3 (R3c): size of the birefringence 0.002 (at 632.8 nm).", "Measured on LiTaO3 (R3c): size of the birefringence 0.006 (single crystal, at 589 nm)."], "structure": {"cell": {"a": 5.509, "c": 7.002}, "sites": [["Li", "3a", 0, 0, 0], ["Ta", "3a", 0, 0, 0.3948], ["O", "9b", 0.1602, 0.8398, 0.1917]], "relaxed_in": "r²SCAN", "starting_structure": "a calculated one from the Alexandria database"}, "ground_state": {"method": "r²SCAN", "program": "dft", "energy_above_hull_meV_per_atom": 105, "magnetic_order": "none"}, "notes_on_the_results": {"notes": ["Every transition is moved up by 1.04 eV, which makes the least direct gap 5.60 eV, as in HSE06. The band gap in HSE06 is 4.59 eV, and without phonons nothing is absorbed between the two.", "The transition across r²SCAN's least direct gap, at a point near k = (0.07, 0, 0.07), is allowed: its Kane energy 2|p|²/m is 1.89 eV, as a mean over polarisations (2.8 across c and 0.00 along c). Another strong transition lies only 0.14 eV higher, and isn't counted.", "Some polarisation reaches 1 per μm at 5.60 eV, and at 5.74 eV all of them do, a spread of 0.15 eV. By axis, it is first reached at 5.60 eV across c and 5.74 eV along c.", "Up to 13 eV, the mean ε₂, smoothed by 0.1 eV, has peaks of 7.6 at 7.8 eV and 4.4 at 11.0 eV.", "Spin–orbit coupling, which is left out, narrows the least direct gap by 0.12 eV, and may move the onsets by as much.", "The remaining notes are on the crystal's structure and ground state.", "The crystal lies 105 meV per atom above another structure of this formula, a measured one (COD 2101846) in space group R3c."]}, "run_times": {"this_property": ["HSE06 single point with band energies (5 atoms, 108 k-points, bands at 3 k-points): 12 s on 16 vCPUs (Intel Xeon).", "r²SCAN single point with independent-particle optics (5 atoms, 256 k-points, 37 bands, k·p interpolation between the k-points): 15 s on 4 vCPUs (AMD EPYC).", "r²SCAN single point with independent-particle optics (5 atoms, 256 k-points, 1 k-point for the optics, 15 empty bands): 5 s on 4 vCPUs (AMD EPYC).", "Together these used 4.5 vCPU-minutes."]}}